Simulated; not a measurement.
{"formula": "InNbOCl4", "space_group": "C2", "property": "refractive index and optical absorption", "method": {"name": "r²SCAN+rVV10 by independent particles, moved to HSE06's gap, without excitons, local fields, phonons or spin–orbit coupling", "program": "dft", "known_error": "In our tests on 54 crystals with direct gaps over 1.2 eV, it missed the refractive index measured below the gap by 3% on average, while Abbe numbers were about a quarter too high, and absorption near the edge was often only half the measured."}, "notes": ["Local fields would lower the index and the absorption most for light polarised perpendicular to its layers. In our tests on four layered semiconductors, that index less the one within the layers was 0.2 to 0.6 too high, so a large birefringence may be half the real one, and a small one many times too small or of the wrong sign.", "The onsets share the error of HSE06's gap. We have no test on such crystals, and in our tests on other compounds of early transition metals HSE06 was usually wider than the measured gap, mostly an edge of absorption, by 0.4 to 1.0 eV.", "Coordinates of k are in the reciprocal axes of the conventional cell.", "The remaining notes are on the crystal's structure and ground state.", "The gap of a halide in r²SCAN+rVV10 is typically 25 to 35% too narrow, by our tests."], "values": {"refractive_index_at_long_wavelengths": 2.29, "electronic_permittivity": 5.26, "refractive_index_at_589_nm": 2.89, "refractive_index_at_589_nm_by_polarisation": {"perpendicular to the bc plane": 2.3, "along b": 2.64, "along c": 3.58}, "birefringence_at_long_wavelengths": 0.337, "birefringence_at_589_nm": 1.283, "abbe_number": null, "onset_of_direct_absorption_at_1_per_μm_eV": 2.14, "onset_above_band_gap_eV": 0.34, "onset_of_direct_absorption_at_10_per_μm_eV": 2.28, "direct_absorption_at_589_nm_per_μm": 0, "efficiency_of_an_ideal_solar_cell_0.5_μm_thick_by_direct_absorption_percent": 15.7}, "structure": {"cell": {"a": 12.034, "b": 3.962, "c": 7.314, "beta": 108.58}, "sites": [["In", "2a", 0, 0, 0], ["Nb", "2b", 0, 0.4936, 0.5], ["O", "2b", 0, 0.0482, 0.5], ["Cl", "4c", 0.1424, 0.5586, 0.337], ["Cl", "4c", 0.149, 0.5604, 0.8075]], "relaxed_in": "r²SCAN+rVV10", "starting_structure": "a calculated one from the Alexandria database"}, "ground_state": {"method": "r²SCAN+rVV10", "program": "dft", "energy_above_hull_meV_per_atom": 66, "magnetic_order": "none"}, "notes_on_the_results": {"notes": ["Every transition is moved up by 0.58 eV, which makes the least direct gap 2.14 eV, as in HSE06. The band gap in HSE06 is 1.80 eV, and without phonons nothing is absorbed between the two.", "The transition across r²SCAN+rVV10's least direct gap, at the zone-boundary point k = (0, 0, 0.5), is weak: its Kane energy 2|p|²/m is 0.82 eV, as a mean over polarisations. The first transition at that point whose mean Kane energy is 1 eV or more lies 2.27 eV higher.", "Some polarisation reaches 1 per μm at 2.14 eV, and at 2.30 eV all of them do, a spread of 0.17 eV. The first polarisation lies at 12° from c and the last perpendicular to the bc plane, 79° apart.", "Up to 9 eV, the mean ε₂, smoothed by 0.1 eV, has 5 peaks, of which the lowest in energy and the most prominent are 7.1 at 2.4 eV, 5.0 at 5.1 eV, 6.7 at 6.2 eV and 5.8 at 7.4 eV.", "The mean index doesn't rise from 656 nm to 486, where it is 2.61 and 1.53, so it has no Abbe number.", "Sunlight (AM1.5G) offers 19.7 mA/cm² above the band gap of 1.80 eV, of which a film 500 nm thick on a mirror, with no reflection at its front, absorbs 11.5 by direct transitions. With only the radiative loss of a perfect absorber with that gap, a film's efficiency would be 15.7%. With so indirect a gap a real film also absorbs with a phonon's help, as silicon does, and could be far more efficient."]}, "run_times": {"this_property": ["HSE06 single point with band energies (7 atoms, 108 k-points, bands at 6 k-points): 30 s on 16 vCPUs (Intel Xeon).", "r²SCAN+rVV10 single point with independent-particle optics (7 atoms, 108 k-points, 67 bands, k·p interpolation between the k-points): 58 s on 4 vCPUs (Intel Xeon).", "r²SCAN+rVV10 single point with independent-particle optics (7 atoms, 108 k-points, 1 k-point for the optics, 18 empty bands): 46 s on 4 vCPUs (Intel Xeon).", "Together these used 15 vCPU-minutes."]}}